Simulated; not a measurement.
{"series": "A free film of a compound in the phase non-polar orthorhombic (Pbcn) with (111) faces, 5 layers of cations thick, at +1.5% biaxial strain, bare", "what_changes": "the compound", "about": "These values are gathered from the members' own records, and the series may have further members that aren't given here. A pair of members is compared in the methods that have both. The methods disagree on it if two put it in opposite orders, each by more than any stated margin, and it's otherwise too close to tell if one is within that margin. Signs are counted likewise. A percentage is null where the mean size is within the margin. Agreement between methods doesn't show that they're right.", "quantities": [{"quantity": "the mean surface energy of its two faces, in J/m²", "methods_and_checks": ["Single points, in VASP unless another code is named, on r²SCAN+rVV10 structures that the learned potential PET-MAD searched, at 0 K with static nuclei. One-shot HSE06 is HSE06's energy and levels on r²SCAN+rVV10's orbitals, without self-consistency. r²SCAN+rVV10's bare surface energies, as means over Wulff shapes, against 17 measured on oxides, nearly all by calorimetry on powders: 28% off on average (our mark is 25%), and 7 are too large in size; the changes between them are 79% off (mark 50%), and 37 of 49 go the right way. This missed our marks. The measurements disagree too: monoclinic ZrO2 has 3.45 J/m² by its heat of solution (Radha et al., 2009), and 1.93 by that of adsorbing water (Drazin and Castro, 2015). r²SCAN+rVV10's shifts of the outer atoms, against 18 from diffraction on TiO2, Al2O3, MgO and ZnO: 64% off on average (our mark is 40%), and 12 are too large in size; 16 of 18 have the right sign. This missed our marks. A search with twice the effort, from another seed, found a lower form, by over 0.02 J/m², in 0 of 40 bare films that keep their phase. The largest gain was 0.00 J/m², or 0% of their mean surface energy. The records give the forms so found, but a film with no such start may have missed as much."], "members": [{"member": "HfO2", "note": "A film that we count as having left this phase is 0.24 J/m² lower in r²SCAN+rVV10. Any faces with which it leaves its phase are passed over, so its faces needn't be those that it has at other thicknesses.", "r²SCAN+rVV10": 1.697, "r²SCAN": 1.481, "PBEsol": 1.365, "LDA": 1.558, "one-shot HSE06": 1.346}, {"member": "Hf0.5Zr0.5O2", "note": "A film that we count as having left this phase is 0.27 J/m² lower in r²SCAN+rVV10. Any faces with which it leaves its phase are passed over, so its faces needn't be those that it has at other thicknesses.", "r²SCAN+rVV10": 1.606, "r²SCAN": 1.397, "PBEsol": 1.295, "LDA": 1.493, "one-shot HSE06": 1.283}], "agreement": {"margin": 0.02, "all methods": {"on_each_member's_sign": {"agree": 2, "disagree": 0}, "on_each_pair's_order": {"agree": 1, "disagree": 0}}, "r²SCAN against r²SCAN+rVV10": {"on_each_member's_sign": {"agree": 2, "disagree": 0}, "on_each_pair's_order": {"agree": 1, "disagree": 0}, "mean_difference": -0.213, "mean_absolute_difference_as_percent_of_the_mean_size": 12.9, "mean_absolute_difference_in_changes_between_members_as_percent_of_their_mean_size": 7.7}, "PBEsol against r²SCAN+rVV10": {"on_each_member's_sign": {"agree": 2, "disagree": 0}, "on_each_pair's_order": {"agree": 1, "disagree": 0}, "mean_difference": -0.322, "mean_absolute_difference_as_percent_of_the_mean_size": 19.5, "mean_absolute_difference_in_changes_between_members_as_percent_of_their_mean_size": 23.1}, "LDA against r²SCAN+rVV10": {"on_each_member's_sign": {"agree": 2, "disagree": 0}, "on_each_pair's_order": {"agree": 1, "disagree": 0}, "mean_difference": -0.126, "mean_absolute_difference_as_percent_of_the_mean_size": 7.6, "mean_absolute_difference_in_changes_between_members_as_percent_of_their_mean_size": 28.6}, "one-shot HSE06 against r²SCAN+rVV10": {"on_each_member's_sign": {"agree": 2, "disagree": 0}, "on_each_pair's_order": {"agree": 1, "disagree": 0}, "mean_difference": -0.337, "mean_absolute_difference_as_percent_of_the_mean_size": 20.4, "mean_absolute_difference_in_changes_between_members_as_percent_of_their_mean_size": 30.8}}}, {"quantity": "the film's energy over the compound's usual crystal, in meV per cation", "methods_and_checks": ["Single points, in VASP unless another code is named, on r²SCAN+rVV10 structures that the learned potential PET-MAD searched, at 0 K with static nuclei. One-shot HSE06 is HSE06's energy and levels on r²SCAN+rVV10's orbitals, without self-consistency. r²SCAN+rVV10's bare surface energies, as means over Wulff shapes, against 17 measured on oxides, nearly all by calorimetry on powders: 28% off on average (our mark is 25%), and 7 are too large in size; the changes between them are 79% off (mark 50%), and 37 of 49 go the right way. This missed our marks. The measurements disagree too: monoclinic ZrO2 has 3.45 J/m² by its heat of solution (Radha et al., 2009), and 1.93 by that of adsorbing water (Drazin and Castro, 2015). r²SCAN+rVV10's shifts of the outer atoms, against 18 from diffraction on TiO2, Al2O3, MgO and ZnO: 64% off on average (our mark is 40%), and 12 are too large in size; 16 of 18 have the right sign. This missed our marks. A search with twice the effort, from another seed, found a lower form, by over 0.02 J/m², in 0 of 40 bare films that keep their phase. The largest gain was 0.00 J/m², or 0% of their mean surface energy. The records give the forms so found, but a film with no such start may have missed as much."], "members": [{"member": "HfO2", "note": "A film that we count as having left this phase is 0.24 J/m² lower in r²SCAN+rVV10. Any faces with which it leaves its phase are passed over, so its faces needn't be those that it has at other thicknesses.", "r²SCAN+rVV10": 662.8, "r²SCAN": 562.8, "PBEsol": 570.5, "LDA": 699.6, "one-shot HSE06": 496.5}, {"member": "Hf0.5Zr0.5O2", "note": "A film that we count as having left this phase is 0.27 J/m² lower in r²SCAN+rVV10. Any faces with which it leaves its phase are passed over, so its faces needn't be those that it has at other thicknesses.", "r²SCAN+rVV10": 646.9, "r²SCAN": 551.8, "PBEsol": 564.4, "LDA": 690.1, "one-shot HSE06": 495.1}], "agreement": {"margin": 3.0, "all methods": {"on_each_member's_sign": {"agree": 2, "disagree": 0}, "on_each_pair's_order": {"agree": 0, "disagree": 0, "too_close_to_tell": 1}}, "r²SCAN against r²SCAN+rVV10": {"on_each_member's_sign": {"agree": 2, "disagree": 0}, "on_each_pair's_order": {"agree": 1, "disagree": 0}, "mean_difference": -97.6, "mean_absolute_difference_as_percent_of_the_mean_size": 14.9, "mean_absolute_difference_in_changes_between_members_as_percent_of_their_mean_size": 30.8}, "PBEsol against r²SCAN+rVV10": {"on_each_member's_sign": {"agree": 2, "disagree": 0}, "on_each_pair's_order": {"agree": 1, "disagree": 0}, "mean_difference": -87.4, "mean_absolute_difference_as_percent_of_the_mean_size": 13.3, "mean_absolute_difference_in_changes_between_members_as_percent_of_their_mean_size": 61.6}, "LDA against r²SCAN+rVV10": {"on_each_member's_sign": {"agree": 2, "disagree": 0}, "on_each_pair's_order": {"agree": 1, "disagree": 0}, "mean_difference": 40.0, "mean_absolute_difference_as_percent_of_the_mean_size": 6.1, "mean_absolute_difference_in_changes_between_members_as_percent_of_their_mean_size": 40.3}, "one-shot HSE06 against r²SCAN+rVV10": {"on_each_member's_sign": {"agree": 2, "disagree": 0}, "on_each_pair's_order": {"agree": 0, "disagree": 0, "too_close_to_tell": 1}, "mean_difference": -159.0, "mean_absolute_difference_as_percent_of_the_mean_size": 24.3, "mean_absolute_difference_in_changes_between_members_as_percent_of_their_mean_size": 91.2}}}, {"quantity": "the film's gap, in eV", "methods_and_checks": ["Single points, in VASP unless another code is named, on r²SCAN+rVV10 structures that the learned potential PET-MAD searched, at 0 K with static nuclei. One-shot HSE06 is HSE06's energy and levels on r²SCAN+rVV10's orbitals, without self-consistency. The crystals' ionisation energies in HSE06, one-shot or self-consistent, against 9 from photoemission on oxides and GaN: 7% off on average (our mark is 10%), and 3 are too large in size; the changes between them are 71% off (mark 50%), and 24 of 27 go the right way. This missed our marks. A search with twice the effort, from another seed, found a lower form, by over 0.02 J/m², in 0 of 40 bare films that keep their phase. The largest gain was 0.00 J/m², or 0% of their mean surface energy. The records give the forms so found, but a film with no such start may have missed as much. One-shot gaps are wider than self-consistent ones by 10% in TiO2, 32% in CeO2, and within 5% of them in our other compounds that had both."], "members": [{"member": "HfO2", "note": "A film that we count as having left this phase is 0.24 J/m² lower in r²SCAN+rVV10. Any faces with which it leaves its phase are passed over, so its faces needn't be those that it has at other thicknesses.", "r²SCAN+rVV10": 4.43, "one-shot HSE06": 5.65}, {"member": "Hf0.5Zr0.5O2", "note": "A film that we count as having left this phase is 0.27 J/m² lower in r²SCAN+rVV10. Any faces with which it leaves its phase are passed over, so its faces needn't be those that it has at other thicknesses.", "r²SCAN+rVV10": 4.22, "one-shot HSE06": 5.43}], "agreement": {"margin": 0.05, "one-shot HSE06 against r²SCAN+rVV10": {"on_each_member's_sign": {"agree": 2, "disagree": 0}, "on_each_pair's_order": {"agree": 1, "disagree": 0}, "mean_difference": 1.22, "mean_absolute_difference_as_percent_of_the_mean_size": 28.1, "mean_absolute_difference_in_changes_between_members_as_percent_of_their_mean_size": 4.8}}}, {"quantity": "the crystal's ionisation energy through the film's faces, as their mean, in eV", "methods_and_checks": ["Single points, in VASP unless another code is named, on r²SCAN+rVV10 structures that the learned potential PET-MAD searched, at 0 K with static nuclei. One-shot HSE06 is HSE06's energy and levels on r²SCAN+rVV10's orbitals, without self-consistency. The crystals' ionisation energies in HSE06, one-shot or self-consistent, against 9 from photoemission on oxides and GaN: 7% off on average (our mark is 10%), and 3 are too large in size; the changes between them are 71% off (mark 50%), and 24 of 27 go the right way. This missed our marks. A search with twice the effort, from another seed, found a lower form, by over 0.02 J/m², in 0 of 40 bare films that keep their phase. The largest gain was 0.00 J/m², or 0% of their mean surface energy. The records give the forms so found, but a film with no such start may have missed as much. One-shot gaps are wider than self-consistent ones by 10% in TiO2, 32% in CeO2, and within 5% of them in our other compounds that had both."], "members": [{"member": "HfO2", "note": "A film that we count as having left this phase is 0.24 J/m² lower in r²SCAN+rVV10. Any faces with which it leaves its phase are passed over, so its faces needn't be those that it has at other thicknesses.", "r²SCAN+rVV10": 7.73, "one-shot HSE06": 8.48}, {"member": "Hf0.5Zr0.5O2", "note": "A film that we count as having left this phase is 0.27 J/m² lower in r²SCAN+rVV10. Any faces with which it leaves its phase are passed over, so its faces needn't be those that it has at other thicknesses.", "r²SCAN+rVV10": 7.62, "one-shot HSE06": 8.38}], "agreement": {"margin": 0.05, "one-shot HSE06 against r²SCAN+rVV10": {"on_each_member's_sign": {"agree": 2, "disagree": 0}, "on_each_pair's_order": {"agree": 1, "disagree": 0}, "mean_difference": 0.755, "mean_absolute_difference_as_percent_of_the_mean_size": 9.8, "mean_absolute_difference_in_changes_between_members_as_percent_of_their_mean_size": 9.1}}}, {"quantity": "the mean surface stress, in N/m", "methods_and_checks": ["Single points, in VASP unless another code is named, on r²SCAN+rVV10 structures that the learned potential PET-MAD searched, at 0 K with static nuclei. One-shot HSE06 is HSE06's energy and levels on r²SCAN+rVV10's orbitals, without self-consistency. It hasn't been checked against measurements. A search with twice the effort, from another seed, found a lower form, by over 0.02 J/m², in 0 of 40 bare films that keep their phase. The largest gain was 0.00 J/m², or 0% of their mean surface energy. The records give the forms so found, but a film with no such start may have missed as much."], "members": [{"member": "HfO2", "note": "A film that we count as having left this phase is 0.24 J/m² lower in r²SCAN+rVV10. Any faces with which it leaves its phase are passed over, so its faces needn't be those that it has at other thicknesses.", "r²SCAN+rVV10": 1.1}, {"member": "Hf0.5Zr0.5O2", "note": "A film that we count as having left this phase is 0.27 J/m² lower in r²SCAN+rVV10. Any faces with which it leaves its phase are passed over, so its faces needn't be those that it has at other thicknesses.", "r²SCAN+rVV10": 1.13}]}]}